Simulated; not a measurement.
{"formula": "V6NiPt", "space_group": "Pm-3", "property": "magnetic ground state among collinear orders", "method": {"name": "r²SCAN", "program": "dft", "known_error": "On metals of V to Ni other than oxides and halides in our tests, it told rightly whether a magnet has a net moment or is an antiferromagnet in 82 of 96, made strong magnets' net moments 14% too large on average, and gave moments to 13 of 22 that have no magnetic order. Its competing phases and elements may have used any of our builds. Put on one zero, their energies agreed within 0.13 meV per atom in nine of ten, but about one magnetic run in fifty ended in another state."}, "notes": ["The moments are spins alone, and a site's is that within a sphere whose radius is about 0.4 of its atom's shortest bond.", "The values with spin–orbit coupling rest on a further run, with no atom moved and the spins started along c. All the others leave it out.", "Plain r²SCAN's moments in the antiferromagnetic metals that we tested were about right where the measured ones are large, but 1 to 2 μB too high where those are about 2 μB or less. Plain r²SCAN also gives moments, small or large, to many metals that have no magnetic order."], "caution": "Some of these results are doubtful; see the notes after them.", "values": {"magnetic_order": "antiferromagnetic", "kind_of_order_is_decided_in_this_method": true, "net_moment_μB_per_formula_unit": 0.0, "site_moments_μB": {"V": [0.57, -0.57, 0.47, -0.47, 0.0]}, "with_spin_orbit": {"sizes_of_spin_moments_μB": {"V": {"from": 0.0, "to": 0.51}}}, "without_it_on_the_same_k_points": {"sizes_of_spin_moments_μB": {"V": {"from": 0.0, "to": 0.52}}}, "list_of_orders": [{"order": "the ground state's order (spins opposed in all of the V–V pairs at 2.31 Å and half at 2.89 Å)", "energy_meV_per_magnetic_atom": -5.6}, {"order": "spins opposed in all of the V–V pairs at 2.31 Å (0.7 μB on only 1/3 of the V)", "energy_meV_per_magnetic_atom": -4.7}, {"order": "parallel spins (0.1 μB on V and 0.3 μB on Ni)", "energy_meV_per_magnetic_atom": 0}, {"order": "no moments", "energy_meV_per_magnetic_atom": 2.3}]}, "structure": {"cell": {"a": 4.722}, "sites": [["V", "6f", 0.245, 0, 0.5], ["Ni", "1a", 0, 0, 0], ["Pt", "1b", 0.5, 0.5, 0.5]], "relaxed_in": "r²SCAN", "starting_structure": "a calculated one from the Open Quantum Materials Database"}, "ground_state": {"method": "r²SCAN", "program": "dft", "energy_above_hull_meV_per_atom": 21}, "notes_on_the_results": {"notes": ["By their coarse meshes of k-points, the list's energies can be several meV off.", "Spins are opposed in all of the V–V pairs at 2.31 Å and in all at 2.41 Å. The spins form alternating (110) layers, 1.7 Å apart. DFT often gives a metal weak moments that the real one lacks, so this one's may not be real.", "This is the lowest state found from 13 collinear starts. The list's distances and energies, per magnetic atom, are from rougher runs with fewer k-points, on the structure relaxed from parallel spins. With the two compared states relaxed and with the full k-points, this state lies 7.2 meV per magnetic atom below parallel spins. The atoms that count as magnetic here are 2/3 of the V."]}}